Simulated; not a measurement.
{"formula": "Ca2YSbO6", "space_group": "R-3", "property": "electronic permittivity and Born charges", "method": {"name": "HSE06 perturbation theory, with the ions held, on the structure from r²SCAN", "program": "dft", "known_error": "In our tests of HSE06 on 19 crystals without moments, the electronic permittivity was typically 2% from the measured one, and at worst 35% too low."}, "notes": ["The indices and the reflectance, at normal incidence, hold well below the gap and above the vibrations, and the polarisability is by Clausius and Mossotti's relation. A single permittivity is a mean over directions, and the single index and the reflectance follow from the mean electronic permittivity. The principal indices are listed lowest first, and the birefringence is their spread.", "Tensors have x along a and y in the plane of a and b, and a Born tensor is that of the atom at its site's listed position, with a row for each direction of the field.", "The structure's stability wasn't tested in HSE06.", "The values leave out spin–orbit coupling.", "The remaining notes are on the crystal's structure and ground state.", "The gap in r²SCAN is typically 20 to 30% too narrow, by our tests."], "values": {"electronic_permittivity": 3.49, "refractive_index": 1.87, "principal_refractive_indices": [1.853, 1.877, 1.877], "birefringence": 0.024, "reflectance_below_the_gap": 0.092, "electronic_polarisability_Å3_per_formula_unit": 14.5, "electronic_permittivity_tensor": [[3.52, 0, 0], [0, 3.52, 0], [0, 0, 3.43]], "born_charges_e": [{"site": "Ca", "mean": 2.39, "tensor": [[2.45, 0.05, 0], [-0.05, 2.45, 0], [0, 0, 2.26]]}, {"site": "Y", "mean": 3.97, "tensor": [[4.22, -0.4, 0], [0.4, 4.22, 0], [0, 0, 3.48]]}, {"site": "Sb", "mean": 4.81, "tensor": [[4.64, 0.26, 0], [-0.26, 4.64, 0], [0, 0, 5.14]]}, {"site": "O", "mean": -2.26, "tensor": [[-2.39, -0.35, 0.5], [-0.36, -2.2, 0.38], [0.56, 0.39, -2.19]]}]}, "structure": {"cell": {"a": 5.765, "c": 13.951}, "sites": [["Ca", "6c", 0, 0, 0.2703], ["Y", "3a", 0, 0, 0], ["Sb", "3b", 0, 0, 0.5], ["O", "18f", 0.0331, 0.416, 0.2506]], "relaxed_in": "r²SCAN", "starting_structure": "a calculated one, made by putting other elements into a structure from the Materials Project or the Crystallography Open Database and relaxing it with the learned potential PET-OMat"}, "ground_state": {"method": "r²SCAN", "program": "dft", "energy_above_hull_meV_per_atom": 26, "magnetic_order": "none"}, "notes_on_the_results": {"notes": ["The remaining notes are on the crystal's structure and ground state.", "The crystal lies 26 meV per atom above another structure of this formula, one from our own calculations in space group P2_1/c."]}, "run_times": {"this_property": ["HSE06 single point (10 atoms, 3×3×3 k-mesh): 5 s on 16 vCPUs (AMD EPYC).", "HSE06 DFPT permittivity and Born charges with their ground state (10 atoms, 3×3×3 k-mesh, further k-points of its own for the field's response): 31 s on 16 vCPUs (Intel Xeon).", "Together these used 9.6 vCPU-minutes."]}}